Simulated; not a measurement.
{"formula": "AlBC", "space_group": "P-6m2", "property": "Bader charges", "method": {"name": "r²SCAN, with Bader's analysis of the density", "program": "our DFT code", "known_error": "In our tests on over 100 crystals, our DFT code's and VASP's mean charges of an element differed by 0.01 e in the median, and by about 0.3 e at most, in perchlorates, where our DFT code's match a calculation with all the electrons."}, "notes": ["A Bader charge is not an oxidation state: in a salt it's usually smaller, and in an alloy it also counts how the atoms share the space.", "Our own script averages the atoms' charges, and gives any maximum of the density on a bond between two like atoms of a non-metal or metalloid to those atoms.", "Electrons between the atoms, as in an electride, count as an atom's unless the density has a maximum there."], "structure": {"cell": {"a": 2.745, "c": 4.406}, "sites": [["Al", "1a", 0, 0, 0], ["B", "1d", "1/3", "2/3", 0.5], ["C", "1b", 0, 0, 0.5]], "relaxed_in": "r²SCAN", "starting_structure": "a calculated one from the Alexandria database"}, "values": {"mean_charges_e": {"Al": 0.87, "B": 1.93, "C": -2.8}, "mean_basin_volumes_Å3": {"Al": 11.6, "B": 2.6, "C": 14.6}}, "ground_state": {"method": "r²SCAN", "program": "our DFT code", "energy_above_hull_meV_per_atom": 146, "magnetic_order": "none"}, "run_times": {"this_property": ["Our DFT code, r²SCAN single point with Bader charges (3 atoms, 8,640 k-points): 8 s on 4 vCPUs (AMD EPYC)."]}}